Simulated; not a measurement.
{"title": "Selective deposition: MoO₂Cl₂ [dichlorodioxomolybdenum] on a layer of the inhibitor NMe₃ [trimethylamine] on bare Mo(110)", "layer": {"each_molecule_binds_by": "NMe₃ → C₃H₈N* + ½ H₂", "molecules_in_the_full_cell": 5, "molecules_per_nm2": 3.3, "note": "The layer is taken as given here, whether or not it would form and last at a process's temperature."}, "notation": "A star marks what is bound to the surface, and an inhibitor's group is written as its formula in square brackets.", "series": [{"series": "Selective deposition: MoO₂Cl₂ [dichlorodioxomolybdenum] on a layer of NMe₃ [trimethylamine] on each surface", "what_changes": "the surface"}, {"series": "Selective deposition: each precursor on a layer of NMe₃ [trimethylamine] on bare Mo(110)", "what_changes": "the precursor"}, {"series": "Selective deposition: MoO₂Cl₂ [dichlorodioxomolybdenum] on a layer of each inhibitor on bare Mo(110)", "what_changes": "the inhibitor"}], "method": {"slab": "The slab was cut from the bulk crystal, with 4 atomic layers. The lowest 2 are held at the bulk's places. Its pattern was then repeated in a wider cell. Learned potentials proposed the layer's packing. For this record DFT relaxed all but the 44 held atoms of the slab's 148 (Mo₈₈C₁₅H₄₀N₅), in a periodic cell of 12.96 by 13.34 Å at 117° (1.54 nm²) that is 25 Å high. Those atoms and that height are the full layer's.", "dft": "Plane-wave PAW DFT, with a cutoff of 540 eV (around which the plane waves fade out), a 2×2 mesh of k-points shifted from Γ by 0.5 and 0.5 of a step, Gaussian smearing of 0.2 eV and a dipole correction. Each gas is one molecule in a box, at the same cutoff. Structures were converged on r²SCAN+rVV10's own forces, to 0.05 eV/Å, or at worst 0.1, unless a doubt says otherwise, by our optimiser, in which a learned potential only chooses the next point. Each energy is then a single point with a search for lower electronic states, magnetic ones included. The values in optB88-vdW and rev-vdW-DF2 are such single points on r²SCAN+rVV10's structures, and not those methods' own minima or saddles.", "search": "The structures were proposed by the potential PET-MAD (PET-MAD-S 1.6, learned from r²SCAN without spin), with D3(BJ) added. For binding, the whole precursor was dropped on the layer from up to 32 starts, and the lowest were briefly annealed with the layer. A reaction's own start counts as bound too, unless the potential's way in to it has a hump that would hinder it. A lower start behind such a hump is noted, or listed as a reaction if it binds by over 1.8 eV. Each search's energies count from the lowest, in DFT, of a few forms of the layer alone, among them any lower one that it had itself made. These reactions were searched, unless a note says otherwise: the sort that is fastest on the clean face and up to two others, at the roomiest places that the layer leaves, and the likeliest of a few sorts of attack on the inhibitor. For each, the precursor was lowered into the layer from up to 32 starts, held with its bonds half made, and annealed. The lowest structures were climbed to saddles, or scanned along those bonds. Where the top was low, the precursor was also drawn back out by stages, to look for a higher point on its way in. DFT then converged the best path's top and its products, but didn't follow the path between them. A saddle has a negative curvature in DFT along the reacting bonds, and may have soft unstable motions besides. Where none was reached, the top is a structure that springs held, without the springs' energy, which can lie above or below the true saddle. Where the way in has a top too, the values are for the one whose free energy at 500 K is estimated to be higher, and each rate takes whichever is higher by its own method and temperature. A second learned potential also annealed some of the best structures, and its structure is used where DFT found that clearly lower. A lower pose or path, or another reaction altogether, may exist.", "states": "All of these are r²SCAN+rVV10's, unless a key names another method. An atom's number is its place in the cell, and a bonded neighbour is any atom within about 1.3 times the sum of the covalent radii, which at a saddle can be a mere contact. Energies count from the surface before the step, with any arriving gas far away. The dipole is the whole cell's, and is positive where its positive end is on top. The room above a site is the mean distance to the inhibitors' nearest heavy atom from points 1.5, 3 and 4.5 Å above it, each counted up to 6 Å. Positions are those of the precursor and the atoms that hold it, with the vacuum along +z.", "rates": "Rates are by transition-state theory, from each named method's energies on r²SCAN+rVV10's structures, with a value for each temperature. The spread is the range of the methods' logarithms. rev-vdW-DF2 and optB88-vdW are close kin, so their agreement shows little. Gases are ideal, with their translation, rigid rotation, symmetry number and spin. Vibrations from the clean face are r²SCAN+rVV10's harmonic ones for the same sort of state without the inhibitor, so they leave out any entropy that crowding takes. Estimated vibrations come from a rule of ours, which turns a gas's rigid motions into soft vibrations and is fitted to calculated ones, so their prefactors are only typical ones. On 919 calculated states, most of them outside that fit, it misses the free energy's thermal part by 12% on average (about 13-fold in a rate at 280 °C), and by far more with bulky ligands, so it's shifted to match a like calculated state where there is one. Every site is taken to cover 0.2 nm², to match the calculated one, to ignore its neighbours and to trap each molecule that strikes it while it's empty. Desorption follows from that by detailed balance. “At once” marks a constant over kT/h, about 10¹³ s⁻¹, where this theory fails and no spread is given. A reaction's rate is how fast an unreacted site is converted for good, if that were its only reaction. A product can fall back until its by-product leaves, or until a further step uses it up, which is assumed to take a second. Only the time that a site spends unreacted is counted, so a rate can exceed that step's. A reaction with no barrier, whose product lies below the bound molecule, is taken straight from the gas, with no wait as that molecule, so its rate is an upper limit. The rate includes the wait for a molecule, so it can't exceed the collisions, and methods that all reach that limit may still differ on the barrier. Tunnelling, other conformers and a weakly bound molecule's free gliding are left out, so the spread isn't the whole error. These are single steps on an ideal face, and not rates of growth."}, "known_errors": ["This method's transition states missed our check against measurements: r²SCAN+rVV10 put 18 of 19, mostly of small molecules on silicon and metals, lower against the gas than experiments do, and was off by 0.38 eV on average (76% of their mean size, or 3.7 decades in a rate at 250 °C), and rev-vdW-DF2 by 0.30 eV (59%). A second check judged r²SCAN+rVV10's mean errors by pass marks that we fixed beforehand. Its measurements are mostly of small molecules, and its desorptions mostly of weakly bound ones, near 200 K. The 55 free-energy barriers to desorption from metals were 22% off, mostly too high, which passes, but is no better than guessing one value for all (rev-vdW-DF2 was 30% off, mostly too low, and misses). Without Au and Ag r²SCAN+rVV10's error is 32%, which would miss. The 31 on bare oxides and graphite were 18% off, which passes (rev-vdW-DF2 was 29% off, and misses). The 20 prefactors of desorption were 1.5 decades off, mostly too high, which only just passes, but is no better than guessing one value for all. The 16 free-energy barriers to a first reaction on metals were 26% off, mostly too low, which misses (rev-vdW-DF2 was 26% off, mostly too low, and misses). The 14 free-energy barriers to a layer's decomposition on metals were 51% off, mostly too high, which misses, and is no better than guessing one value for all (rev-vdW-DF2 was 50% off, and misses). The worst was four times too high, in a perfect layer that left its fragments no free site, and 3 more layers gave no value. The 10 chances that a precursor reacts at a collision were 4.2 decades off, too high in 8, which misses, and is no better than guessing one value for all (rev-vdW-DF2 was 4.0 decades off, too high in 8, and misses). About half of those references are our estimates from the dose that saturates a face, whereas the calculation is for its best site. The 12 chances that H₂ or CH₄ reacts at a collision with a metal were 1.6 decades off, too high in 12, which passes (rev-vdW-DF2 was 1.0 decades off, too high in 10, and passes). The 43 full layers' densities were 27% off, which misses. On metals the outcome was right for 42 of 43 molecules that react on heating, and 18 of 27 that leave whole, which misses. Another 5 of its slowest cases hadn't ended. No rate was checked for a precursor of Mo, Ru or Hf, on a native oxide, or for any precursor on a layer.", "The layer is one packing in a small periodic cell, on an ideal slab, and a missing molecule repeats in every cell. A real layer has a range of gaps, and boundaries and dirt, and can spread aside to make room. A co-reactant can also change it, as by hydrolysing a silane's remaining ligands. So these numbers don't say whether a real film grows. No barrier in a layer has been checked against a measurement.", "Forty cases on layers were searched again, from another seed and with twice the effort. In r²SCAN+rVV10, 76 bound states moved by 0.06 eV on average (5% of the binding), and three were lower by 0.2 to 0.9 eV. 126 reactions' tops moved by 0.15 eV (13% of their mean distance from the gas's level): 12 were lower by 0.2 to 1.3 eV, and 14 higher by 0.2 to 1.0. So the fastest rate at 250 °C moved over a hundredfold on 17 of 75 faces. Both searches share their potentials and their rules for sites, and can miss the same path.", "Outside the rates, energies are electronic ones, extrapolated to no smearing, with no zero-point, thermal or entropy terms and no spin–orbit coupling. They hold for this slab and coverage, and the slab's size wasn't varied for this case.", "These are calculated steps on ideal slabs, and no forecast of whether or where a film grows, even where the methods agree. A rule that we built on such steps called 22 of 50 published cases of selective deposition rightly (44%), where always saying “no selectivity” gets 25."], "on_the_full_layer": {"the_layer_alone": {"room_above_the_roomiest_site_Å": 2.3, "work_function_eV": 2.33, "dipole_e_Å": 2.15}, "binding": {"value": {"quantity": "adsorption energy of the whole precursor, which is negative where it binds", "eV": {"r²SCAN+rVV10": -4.81, "optB88-vdW": -4.35, "rev-vdW-DF2": -4.26}, "agreement": "The slab's 3 methods with dispersion agree on the sign, and span 0.55 eV, or 11% of r²SCAN+rVV10's value."}, "held_by": "bonding of its Mo to the face's Mo, bonding of its O to the face's Mo and bonding of its Cl to the face's Mo", "shortest_distances_Å": {"its Mo to the face's Mo": 2.53}, "height_of_its_Mo_above_the_undisturbed_layer's_highest_heavy_atom_Å": -1.4, "bader_charge_of_the_bound_molecule_e": -2.67}, "reactions": [{"sort": "scission of its Mo–Cl bond", "equation": "MoO₂Cl₂ → MoO₂Cl* + Cl*", "outcome": "No barrier to the change of bonds was calculated, since in the learned potential this path's top lay over 0.4 eV under the gas, and the precursor didn't stay whole at its start.", "values": [{"quantity": "reaction energy with all the products on the surface, from the layer and the gas apart", "eV": {"r²SCAN+rVV10": -4.28, "optB88-vdW": -3.82, "rev-vdW-DF2": -3.76}, "agreement": "The slab's 3 methods with dispersion agree on the sign, and span 0.52 eV, or 12% of r²SCAN+rVV10's value."}], "states": [{"state": "the products on the surface", "energy_eV": -4.28, "lengths_Å": {"Mo149–Cl153": 3.38, "Cl153–Mo67": 2.54}, "height_of_its_Mo_above_the_undisturbed_layer's_highest_heavy_atom_Å": -1.4, "bonded_neighbours_Å": {"Mo67": "Cl153 2.54, 10 Mo at 2.63 to 3.19", "Mo149": "O151 1.84, O150 2.07, Cl152 2.38, Mo73 2.52, Mo70 2.72, Mo69 2.80, Mo74 2.96", "Cl153": "Mo87 2.50, Mo67 2.54, Mo69 2.55"}, "bader_charges_e": {"Mo67": 0.23, "Mo149": 1.13, "Cl153": -0.67}, "work_function_eV": 2.98, "dipole_e_Å": 1.58}]}, {"sort": "the reaction of a pose as DFT relaxed it", "equation": "MoO₂Cl₂ → its products* (Mo–Cl parted)", "outcome": "A pose that the learned potential had reached from the gas, with springs keeping the precursor whole, reacted as DFT relaxed it. No barrier before that pose was searched for.", "values": [{"quantity": "reaction energy with all the products on the surface, from the layer and the gas apart", "eV": {"r²SCAN+rVV10": -4.28, "optB88-vdW": -3.83, "rev-vdW-DF2": -3.76}, "agreement": "The slab's 3 methods with dispersion agree on the sign, and span 0.52 eV, or 12% of r²SCAN+rVV10's value."}], "states": [{"state": "the products on the surface", "energy_eV": -4.28, "height_of_its_Mo_above_the_undisturbed_layer's_highest_heavy_atom_Å": -1.4, "bonded_neighbours_Å": {"Mo149": "O150 1.84, O151 2.06, Cl153 2.38, Mo73 2.52, Mo70 2.71, Mo69 2.81, Mo74 2.96"}, "bader_charges_e": {"Mo149": 1.13}, "work_function_eV": 2.99, "dipole_e_Å": 1.58}], "positions_Å": {"the products on the surface": "Mo67 6.10 6.45 12.60; Mo69 3.74 8.58 12.77; Mo70 3.47 5.86 12.66; Mo73 1.15 8.16 12.53; Mo74 0.74 5.42 12.72; Mo78 -1.47 7.50 12.65; Mo87 6.50 9.23 12.66; Mo149 2.16 7.19 14.63; O150 3.40 5.84 14.66; O151 0.18 7.08 14.05; Cl152 5.46 7.95 14.54; Cl153 2.14 7.91 16.90"}}], "not_searched": ["No further reaction was searched, since in the learned potential the precursor reacts freely with the face itself."], "note_on_the_rates": "The bound precursor hardly leaves at these temperatures, so its metal is taken up however slowly it then reacts.", "rates": {"celsius": [250, 400, 550], "gas_pressure_Pa": 10, "log10_collisions_with_a_site_per_second": [4.2, 4.2, 4.1], "the_whole_molecule": {"vibrations": "estimated", "entropy_of_adsorption_J_per_mol_K_at_400_C_and_1_bar": -196, "desorption": {"log10_prefactor_per_second_at_400_C": 18.2, "arrhenius_activation_energy_eV_at_400_C": {"r²SCAN+rVV10": 4.7, "rev-vdW-DF2": 4.14, "optB88-vdW": 4.24}, "log10_rate_constant_per_second": {"r²SCAN+rVV10": [-27.2, -17.0, -10.6], "rev-vdW-DF2": [-21.8, -12.9, -7.2], "optB88-vdW": [-22.7, -13.5, -7.8], "spread": [5.4, 4.1, 3.4]}}, "log10_share_of_sites_taken_if_it_did_not_react": {"r²SCAN+rVV10": [0.0, 0.0, 0.0], "rev-vdW-DF2": [0.0, 0.0, 0.0], "optB88-vdW": [0.0, 0.0, 0.0], "spread": [0.0, 0.0, 0.0]}}, "reactions": [{"equation": "MoO₂Cl₂ → MoO₂Cl* + Cl*", "note": "No barrier was found on the path to its product. By r²SCAN+rVV10 at 250 °C its product mostly falls back, so its rate rests on the assumed further step, and would be higher if that is quicker.", "vibrations": "from the clean face and estimated", "log10_rate_per_site_per_second_if_it_were_the_only_reaction": {"r²SCAN+rVV10": [-5.2, -4.0, -3.3], "rev-vdW-DF2": [-4.8, -3.8, -3.1], "optB88-vdW": [-5.1, -3.9, -3.2], "spread": [0.4, 0.2, 0.2]}}, {"equation": "MoO₂Cl₂ → its products* (Mo–Cl parted)", "note": "No barrier was found on the path to its product. By r²SCAN+rVV10 at 250 °C its product mostly falls back, so its rate rests on the assumed further step, and would be higher if that is quicker.", "vibrations": "estimated", "log10_rate_of_first_reaching_its_product_per_site_per_second": {"r²SCAN+rVV10": [4.2, 4.2, 4.1], "rev-vdW-DF2": [4.2, 4.2, 4.1], "optB88-vdW": [4.2, 4.2, 4.1], "spread": [0.0, 0.0, 0.0]}, "log10_rate_per_site_per_second_if_it_were_the_only_reaction": {"r²SCAN+rVV10": [-5.1, -4.0, -3.3], "rev-vdW-DF2": [-4.8, -3.7, -3.1], "optB88-vdW": [-5.0, -3.9, -3.2], "spread": [0.3, 0.3, 0.2]}}]}}, "on_the_layer_with_one_molecule_missing": {"doubts": ["Some of these results are doubtful; see the notes after them."], "the_layer_alone": {"room_above_the_roomiest_site_Å": 3.4, "work_function_eV": 2.58, "dipole_e_Å": 1.93}, "binding": {"value": {"quantity": "adsorption energy of the whole precursor, which is negative where it binds", "eV": {"r²SCAN+rVV10": -4.56, "optB88-vdW": -4.17, "rev-vdW-DF2": -4.08}, "agreement": "The slab's 3 methods with dispersion agree on the sign, and span 0.48 eV, or 11% of r²SCAN+rVV10's value."}, "held_by": "bonding of its Mo to the face's Mo and bonding of its O to the face's Mo", "shortest_distances_Å": {"its Mo to the face's Mo": 2.65}, "height_of_its_Mo_above_the_undisturbed_layer's_highest_heavy_atom_Å": -1.2, "bader_charge_of_the_bound_molecule_e": -2.24, "notes": ["optB88-vdW's values are less sure, since the program warned of the bound precursor and the layer alone (density in vacuum).", "rev-vdW-DF2's values are less sure, since the program warned of the bound precursor and the layer alone (density in vacuum)."]}, "reactions": [{"sort": "scission of its Mo–Cl bond", "equation": "MoO₂Cl₂ → MoO₂Cl* + Cl*", "outcome": "DFT converged a saddle. On the way in between the inhibitors, the potential found no hump that lay above both its own top of the reaction and a level 1.1 eV under the gas. That top lies below the bound precursor, so no barrier from there was found.", "doubts": ["Some of these results are doubtful; see the notes after them."], "values": [{"quantity": "energy of the saddle, from the layer and the gas apart", "eV": {"r²SCAN+rVV10": -4.92, "optB88-vdW": -4.43, "rev-vdW-DF2": -4.38}, "agreement": "The slab's 3 methods with dispersion agree on the sign, and span 0.54 eV, or 11% of r²SCAN+rVV10's value."}, {"quantity": "reaction energy with all the products on the surface, from the layer and the gas apart", "eV": {"r²SCAN+rVV10": -4.99, "optB88-vdW": -4.56, "rev-vdW-DF2": -4.47}, "agreement": "The slab's 3 methods with dispersion agree on the sign, and span 0.52 eV, or 10% of r²SCAN+rVV10's value."}], "notes": ["optB88-vdW's values are less sure, since the program warned of the reaction's top, the products on the surface and the layer alone (density in vacuum).", "rev-vdW-DF2's values are less sure, since the program warned of the reaction's top, the products on the surface and the layer alone (density in vacuum)."], "states": [{"state": "the reaction's top", "energy_eV": -4.92, "lengths_Å": {"Mo137–Cl140": 3.34, "Mo137–Mo83": 2.53, "Cl140–Mo83": 2.63}, "height_of_its_Mo_above_the_undisturbed_layer's_highest_heavy_atom_Å": -1.4, "bonded_neighbours_Å": {"Mo83": "11 Mo at 2.53 to 3.21, Cl140 2.63", "Mo137": "O138 2.06, O139 2.13, Cl141 2.36, Mo79 2.51, Mo83 2.53, Mo84 2.80, Mo78 2.93", "Cl140": "Mo82 2.49, Mo83 2.63, Mo87 2.73"}, "bader_charges_e": {"Mo83": 0.24, "Mo137": 0.96, "Cl140": -0.68}, "work_function_eV": 3.03, "dipole_e_Å": 1.53}, {"state": "the products on the surface", "energy_eV": -4.99, "lengths_Å": {"Mo137–Cl140": 3.62, "Mo137–Mo83": 2.51, "Cl140–Mo83": 2.8}, "height_of_its_Mo_above_the_undisturbed_layer's_highest_heavy_atom_Å": -1.4, "bonded_neighbours_Å": {"Mo83": "11 Mo at 2.51 to 3.18, Cl140 2.80", "Mo137": "O138 2.06, O139 2.13, Cl141 2.35, Mo83 2.51, Mo79 2.52, Mo84 2.83, Mo78 2.92", "Cl140": "Mo82 2.51, Mo87 2.55, Mo83 2.80"}, "bader_charges_e": {"Mo83": 0.22, "Mo137": 0.93, "Cl140": -0.68}, "work_function_eV": 3.03, "dipole_e_Å": 1.54}], "notes_on_the_results": {"doubts": ["Its saddle wasn't followed down to the reactants and the products."]}}, {"sort": "the reaction of a pose as DFT relaxed it", "equation": "MoO₂Cl₂ → its products* (Mo–O parted and Mo–Cl parted)", "outcome": "A pose that the learned potential had reached from the gas, with springs keeping the precursor whole, reacted as DFT relaxed it. No barrier before that pose was searched for.", "values": [{"quantity": "reaction energy with all the products on the surface, from the layer and the gas apart", "eV": {"r²SCAN+rVV10": -5.3, "optB88-vdW": -4.75, "rev-vdW-DF2": -4.72}, "agreement": "The slab's 3 methods with dispersion agree on the sign, and span 0.58 eV, or 11% of r²SCAN+rVV10's value."}], "notes": ["optB88-vdW's values are less sure, since the program warned of the products on the surface and the layer alone (density in vacuum).", "rev-vdW-DF2's values are less sure, since the program warned of the products on the surface and the layer alone (density in vacuum)."], "states": [{"state": "the products on the surface", "energy_eV": -5.3, "height_of_its_Mo_above_the_undisturbed_layer's_highest_heavy_atom_Å": -1.4, "bonded_neighbours_Å": {"Mo137": "O138 2.06, O139 2.18, Cl141 2.39, Cl140 2.57, Mo83 2.53, Mo79 2.54, Mo84 2.77, Mo78 2.96"}, "bader_charges_e": {"Mo137": 1.04}, "work_function_eV": 3.18, "dipole_e_Å": 1.41}], "positions_Å": {"the products on the surface": "Mo74 0.78 5.41 12.71; Mo78 -1.41 7.53 12.62; Mo79 -1.87 4.81 12.52; Mo82 -3.75 9.71 12.63; Mo83 -4.21 7.08 12.62; Mo84 -4.55 4.37 12.80; Mo88 -2.37 2.20 12.66; Mo137 -3.00 5.91 14.51; O138 -1.01 6.04 14.02; O139 -2.88 3.78 14.04; Cl140 -3.84 8.31 14.91; Cl141 -3.80 5.40 16.71"}}], "not_searched": ["No further reaction was searched, since in the learned potential the precursor reacts freely with the face itself."], "note_on_the_rates": "The bound precursor hardly leaves at these temperatures, so its metal is taken up however slowly it then reacts.", "rates": {"celsius": [250, 400, 550], "gas_pressure_Pa": 10, "log10_collisions_with_a_site_per_second": [4.2, 4.2, 4.1], "the_whole_molecule": {"vibrations": "estimated", "entropy_of_adsorption_J_per_mol_K_at_400_C_and_1_bar": -196, "desorption": {"log10_prefactor_per_second_at_400_C": 18.2, "arrhenius_activation_energy_eV_at_400_C": {"r²SCAN+rVV10": 4.45, "rev-vdW-DF2": 3.96, "optB88-vdW": 4.05}, "log10_rate_constant_per_second": {"r²SCAN+rVV10": [-24.7, -15.1, -9.1], "rev-vdW-DF2": [-20.0, -11.5, -6.1], "optB88-vdW": [-20.9, -12.2, -6.7], "spread": [4.7, 3.6, 3.0]}}, "log10_share_of_sites_taken_if_it_did_not_react": {"r²SCAN+rVV10": [0.0, 0.0, 0.0], "rev-vdW-DF2": [0.0, 0.0, 0.0], "optB88-vdW": [0.0, 0.0, 0.0], "spread": [0.0, 0.0, 0.0]}}, "reactions": [{"equation": "MoO₂Cl₂ → MoO₂Cl* + Cl*", "note": "By r²SCAN+rVV10 at 400 °C its product mostly falls back, so its rate rests on the assumed further step, and would be higher if that is quicker, as when its parts move apart on the metal or one of them desorbs.", "vibrations": "from the clean face and estimated", "over_its_transition_state_from_the_bound_molecule": {"log10_rate_constant_per_second": {"r²SCAN+rVV10": ["at once", "at once", "at once"], "rev-vdW-DF2": ["at once", "at once", "at once"], "optB88-vdW": ["at once", "at once", "at once"]}}, "log10_rate_per_site_per_second_if_it_were_the_only_reaction": {"r²SCAN+rVV10": [3.9, 3.1, 2.6], "rev-vdW-DF2": [3.7, 2.9, 2.4], "optB88-vdW": [3.6, 2.9, 2.4], "spread": [0.3, 0.2, 0.2]}}, {"equation": "MoO₂Cl₂ → its products* (Mo–O parted and Mo–Cl parted)", "note": "No barrier was found on the path to its product, so its rate is an upper limit.", "vibrations": "estimated", "log10_chance_that_a_colliding_molecule_reacts_before_it_leaves": {"r²SCAN+rVV10": [0.0, 0.0, 0.0], "rev-vdW-DF2": [0.0, 0.0, 0.0], "optB88-vdW": [0.0, 0.0, 0.0], "spread": [0.0, 0.0, 0.0]}, "log10_rate_per_site_per_second_if_it_were_the_only_reaction": {"r²SCAN+rVV10": [4.2, 4.2, 4.1], "rev-vdW-DF2": [4.2, 4.2, 4.1], "optB88-vdW": [4.2, 4.2, 4.1], "spread": [0.0, 0.0, 0.0]}}]}, "notes_on_the_results": {"doubts": ["The program warned of the electronic state or energy of the layer alone (density in vacuum)."]}}, "run_times": ["annealing of the layer with the learned potential PET-MAD and D3(BJ), 2 runs (136 to 148 atoms): 403 to 440 s each on 16 vCPUs (AMD EPYC).", "search for the precursor's poses on the layer with the learned potential PET-MAD and D3(BJ), 2 runs (141 to 153 atoms): 471 to 637 s each on 16 vCPUs (AMD EPYC, Intel Xeon).", "search for the precursor's reaction in the layer with the learned potential PET-MAD and D3(BJ), 2 runs (141 to 153 atoms): 1,471 to 1,560 s each on 16 vCPUs (Intel Xeon).", "r²SCAN+rVV10 relaxation of a molecule in the DFT code, with the learned potential PET-MAD choosing the steps (5 atoms): 22 s on 8 vCPUs (AMD EPYC).", "r²SCAN+rVV10 single point of a molecule in the DFT code, with a search for lower electronic states (5 atoms): 33 s on 8 vCPUs (AMD EPYC).", "r²SCAN+rVV10 relaxation, with the learned potential PET-MAD choosing the steps, 15 runs (136 to 153 atoms): 58 to 2,043 s each on 16 vCPUs (AMD EPYC, Intel Xeon).", "anneals by molecular dynamics, and relaxations with a learned potential, and not DFT, 4 runs (141 to 153 atoms): 115 to 175 s each on one shared H100.", "r²SCAN+rVV10 single point, with a search for lower electronic states, 11 runs (136 to 153 atoms): 858 to 2,816 s each on 16 vCPUs (AMD EPYC, Intel Xeon).", "rev-vdW-DF2 single point, with a search for lower electronic states, 9 runs (136 to 153 atoms): 412 to 1,233 s each on 16 vCPUs (AMD EPYC, Intel Xeon).", "optB88-vdW single point, with a search for lower electronic states, 9 runs (136 to 153 atoms): 400 to 1,542 s each on 16 vCPUs (AMD EPYC, Intel Xeon).", "rev-vdW-DF2 single point of a molecule in the DFT code, with a search for lower electronic states (5 atoms): 16 s on 8 vCPUs (AMD EPYC).", "optB88-vdW single point of a molecule in the DFT code, with a search for lower electronic states (5 atoms): 15 s on 8 vCPUs (AMD EPYC).", "r²SCAN+rVV10 search for a saddle in the DFT code, with the learned potential PET-MAD choosing the steps, 2 runs (141 atoms): 433 to 2,167 s each on 16 vCPUs (AMD EPYC, Intel Xeon)."]}